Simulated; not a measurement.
{"formula": "CaBi2TiO6", "space_group": "R3", "property": "large polarons", "method": {"name": "r²SCAN, by Fröhlich's model and Feynman's solution of it, from the band masses, the Born charges and the vibrations at Γ", "program": "dft", "known_error": "In our tests on six simple semiconductors and halides, the electrons' coupling lay within 20% of the value that follows from measurements in five (listed by Devreese, arXiv:cond-mat/0004497) and was half of it in CuCl (whose measured phonon we took from memory), and holes, edges of d or f bands and compounds of Pb, Bi or Po weren't tested."}, "notes": ["Spin–orbit coupling is left out. Where an edge is made of the levels of Bi, other than s levels, it can change that carrier's mass severalfold, and the other values change with the mass.", "Masses are in electron masses, at the polar phonons' energy from each band edge, and α is the Fröhlich coupling. The model leaves out short-range forces, which can trap a carrier whatever its α.", "Here k is in the reciprocal vectors of the cell that is given.", "The remaining notes are on the crystal's structure and ground state.", "With spin–orbit coupling a gap in r²SCAN is usually too narrow, so it needn't be nearer the real one than the gap without."], "structure": {"cell": {"a": 5.793, "c": 14.543}, "sites": [["Ca", "3a", 0, 0, 0], ["Bi", "3a", 0, 0, 0.2214], ["Bi", "3a", 0, 0, 0.7144], ["Ti", "3a", 0, 0, 0.5031], ["O", "9b", 0.031, 0.7545, 0.6047], ["O", "9b", 0.0951, 0.3396, 0.1125]], "relaxed_in": "r²SCAN", "starting_structure": "a calculated one from the Alexandria database"}, "values": {"electron_frohlich_coupling": null, "electron_polaron_binding_meV": null, "electron_polaron_mass_m_e": null, "hole_frohlich_coupling": 5.44, "hole_polaron_binding_meV": 352, "hole_polaron_mass_m_e": null, "mean_longitudinal_polar_phonon_meV": 59}, "ground_state": {"method": "r²SCAN", "program": "dft", "energy_above_hull_meV_per_atom": 64, "magnetic_order": "none"}, "notes_on_the_results": {"notes": ["ε∞ is 5.59 and ε₀ is 35.0, and 1/ε∞ − 1/ε₀, as a mean over directions, is 0.149. The longitudinal polar modes that screen most lie between 23 and 83 meV. One mean stands for them only roughly.", "Electrons, at the zone-boundary point k = (0.5, 0, 0.5): the conductivity mass is 2.3, and α uses ⟨√m⟩² = 2.0. Summed over the polar modes, α is 3.30, and with a mean phonon of 60 meV the length √(ħ/2mω) is 5.6 Å. The polaron is bound by 205 meV, and its mass is 5.0. By direction and band, the masses run from about 1.1 to 3.5 or more, so one mass stands for them only roughly. So heavy a carrier, with so short a length, may really be a small polaron, which this model doesn't describe. None of these numbers for the electrons counts as a value, since in r²SCAN another valley at the zone-boundary point k = (0, 0.5, 1), or a flat stretch of the band, lies within 0.05 eV of their edge, and the model leaves that out.", "Holes, at a point near k = (0.63, −0.59, 0.49): the conductivity mass is 6.2, and α uses ⟨√m⟩² = 5.5. Summed over the polar modes, α is 5.44, and with a mean phonon of 60 meV the length √(ħ/2mω) is 3.4 Å. The polaron is bound by 352 meV, and its mass is 36. With the band's anisotropy, the coupling adds to the polaron's mass, to first order, as α = 6.16 would in a round band. By direction and band, the masses run from about 2.7 to 14 or more, so one mass stands for them only roughly. The polaron's mass counts as no value, since at so strong a coupling it rises steeply with any error in α, and the carrier may trap itself. Another valley at the zone-boundary point k = (0, 0, 1.5), 0.10 eV further from the gap, is left out.", "Each band within 0.12 eV of an edge is calculated out to 0.4 Å⁻¹ from it, and interpolated smoothly between the calculated directions. The conductivity mass is from the carriers' mean squared speed in those bands, by Boltzmann's weights. Their kT is set to two fifths of the phonons' energy, so that a parabolic band's current would be carried at that energy.", "For the coupling and the range of masses, a band is taken as a parabola in each direction, which understates α and the polaron's mass where it flattens further out. Where it doesn't reach the phonons' energy, the parabola is fitted where it comes nearest to that, and is rough. In the coupling, a split-off band counts by its Boltzmann factor at 300 K, or is left out if it's over 0.04 eV away and flat in some direction. A polaron's mass is the conductivity mass times the factor that Feynman's whole solution gives for the ellipsoid that best fits its band.", "The remaining notes are on the crystal's structure and ground state.", "Without spin–orbit coupling, a wide gap in r²SCAN of an oxide of Bi is typically within about 10% of the measured edge of absorption."]}, "run_times": {"this_property": ["r²SCAN DFPT Γ-point phonons, permittivity and Born charges with their ground state (10 atoms, 4×4×4 k-mesh, further k-points of its own for the field's response): 33 s on 16 vCPUs (Intel Xeon).", "r²SCAN single point with band energies, 2 runs (10 atoms, 4×4×4 k-mesh): 9 s (bands at 393 k-points) and 15 s (bands at 189 k-points) on 16 vCPUs (AMD EPYC).", "r²SCAN single point with band energies, 6 runs (10 atoms, 4×4×4 k-mesh): from 4 s (bands at 3 k-points) to 20 s (bands at 22 k-points) on 4 vCPUs, summing to 64 s.", "Together these used 19 vCPU-minutes."]}}